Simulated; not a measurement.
{"series": "on bare Ge(100), with buckled dimers (p(2×2)): SiH₂L₂ dissociates at its bond to L", "what_changes": "the ligand L", "about": "These values are gathered from the members' own records, and the series may have further members that aren't given here. A pair of members is compared in the methods that have both. The methods disagree on it if two put it in opposite orders, each by more than any stated margin, and it's otherwise too close to tell if one is within that margin. Signs are counted likewise. A percentage is null where the mean size is within the margin. Agreement between methods doesn't show that they're right.", "quantities": [{"quantity": "the barrier from the lowest earlier minimum on the surface to the saddle, in eV", "methods_and_checks": ["Plane-wave PAW DFT on slabs in the DFT code, with no zero-point terms. A learned potential proposed the structures, r²SCAN+rVV10 converged them, and any other method is a single point on those. This sort of step missed our check against measurements. Against 2 measured activation energies of water's and methanol's sticking on Si(001), with zero-point terms added, r²SCAN+rVV10 was off by 0.45 eV on average (123% of their mean size), and too low in each. On the same structures the error was 0.27 eV (74%) in HSE06-D3(BJ), 0.33 eV (92%) in rev-vdW-DF2, 0.15 eV (40%) in RPBE. An apparent activation energy of sticking is only a rough measure of the saddle's energy from the gas. No precursor was checked. RPBE has no dispersion term, so can put a state that dispersion binds, as it does a large adsorbed molecule, far too high. The methods' agreement is therefore also counted without it."], "members": [{"member": "Cl", "note": "Its own record lists a doubt.", "r²SCAN+rVV10": 0.24, "HSE06-D3(BJ)": 0.24, "rev-vdW-DF2": 0.3, "RPBE": 0.39}, {"member": "NEt₂", "note": "Its own record lists a doubt.", "r²SCAN+rVV10": 0.47, "HSE06-D3(BJ)": 0.52, "rev-vdW-DF2": 0.47, "RPBE": 0.47}], "agreement": {"margin": 0.03, "all methods but RPBE": {"on_each_member's_sign": {"agree": 2, "disagree": 0}, "on_each_pair's_order": {"agree": 1, "disagree": 0}}, "all methods": {"on_each_member's_sign": {"agree": 2, "disagree": 0}, "on_each_pair's_order": {"agree": 1, "disagree": 0}}, "HSE06-D3(BJ) against r²SCAN+rVV10": {"on_each_member's_sign": {"agree": 2, "disagree": 0}, "on_each_pair's_order": {"agree": 1, "disagree": 0}, "mean_difference": 0.025, "mean_absolute_difference_as_percent_of_the_mean_size": 7.0, "mean_absolute_difference_in_changes_between_members_as_percent_of_their_mean_size": 21.7}, "rev-vdW-DF2 against r²SCAN+rVV10": {"on_each_member's_sign": {"agree": 2, "disagree": 0}, "on_each_pair's_order": {"agree": 1, "disagree": 0}, "mean_difference": 0.03, "mean_absolute_difference_as_percent_of_the_mean_size": 8.5, "mean_absolute_difference_in_changes_between_members_as_percent_of_their_mean_size": 26.1}, "RPBE against r²SCAN+rVV10": {"on_each_member's_sign": {"agree": 2, "disagree": 0}, "on_each_pair's_order": {"agree": 1, "disagree": 0}, "mean_difference": 0.075, "mean_absolute_difference_as_percent_of_the_mean_size": 21.1, "mean_absolute_difference_in_changes_between_members_as_percent_of_their_mean_size": 65.2}}}, {"quantity": "the largest rise on the whole way from the reactants to the products, any desorption included, in eV", "methods_and_checks": ["Plane-wave PAW DFT on slabs in the DFT code, with no zero-point terms. A learned potential proposed the structures, r²SCAN+rVV10 converged them, and any other method is a single point on those. This sort of step missed our check against measurements. Against 2 measured activation energies of water's and methanol's sticking on Si(001), with zero-point terms added, r²SCAN+rVV10 was off by 0.45 eV on average (123% of their mean size), and too low in each. On the same structures the error was 0.27 eV (74%) in HSE06-D3(BJ), 0.33 eV (92%) in rev-vdW-DF2, 0.15 eV (40%) in RPBE. An apparent activation energy of sticking is only a rough measure of the saddle's energy from the gas. No precursor was checked. RPBE has no dispersion term, so can put a state that dispersion binds, as it does a large adsorbed molecule, far too high. The methods' agreement is therefore also counted without it."], "members": [{"member": "Cl", "note": "Its own record lists a doubt.", "r²SCAN+rVV10": 0.24, "HSE06-D3(BJ)": 0.24, "rev-vdW-DF2": 0.3, "RPBE": 0.57}, {"member": "NEt₂", "note": "Its own record lists a doubt.", "r²SCAN+rVV10": 0.47, "HSE06-D3(BJ)": 0.52, "rev-vdW-DF2": 0.47, "RPBE": 1.03}], "agreement": {"margin": 0.03, "all methods but RPBE": {"on_each_member's_sign": {"agree": 2, "disagree": 0}, "on_each_pair's_order": {"agree": 1, "disagree": 0}}, "all methods": {"on_each_member's_sign": {"agree": 2, "disagree": 0}, "on_each_pair's_order": {"agree": 1, "disagree": 0}}, "HSE06-D3(BJ) against r²SCAN+rVV10": {"on_each_member's_sign": {"agree": 2, "disagree": 0}, "on_each_pair's_order": {"agree": 1, "disagree": 0}, "mean_difference": 0.025, "mean_absolute_difference_as_percent_of_the_mean_size": 7.0, "mean_absolute_difference_in_changes_between_members_as_percent_of_their_mean_size": 21.7}, "rev-vdW-DF2 against r²SCAN+rVV10": {"on_each_member's_sign": {"agree": 2, "disagree": 0}, "on_each_pair's_order": {"agree": 1, "disagree": 0}, "mean_difference": 0.03, "mean_absolute_difference_as_percent_of_the_mean_size": 8.5, "mean_absolute_difference_in_changes_between_members_as_percent_of_their_mean_size": 26.1}, "RPBE against r²SCAN+rVV10": {"on_each_member's_sign": {"agree": 2, "disagree": 0}, "on_each_pair's_order": {"agree": 1, "disagree": 0}, "mean_difference": 0.445, "mean_absolute_difference_as_percent_of_the_mean_size": 125.4, "mean_absolute_difference_in_changes_between_members_as_percent_of_their_mean_size": 100.0}}}, {"quantity": "the saddle's energy from the gas, in eV", "methods_and_checks": ["Plane-wave PAW DFT on slabs in the DFT code, with no zero-point terms. A learned potential proposed the structures, r²SCAN+rVV10 converged them, and any other method is a single point on those. This sort of step missed our check against measurements. Against 2 measured activation energies of water's and methanol's sticking on Si(001), with zero-point terms added, r²SCAN+rVV10 was off by 0.45 eV on average (123% of their mean size), and too low in each. On the same structures the error was 0.27 eV (74%) in HSE06-D3(BJ), 0.33 eV (92%) in rev-vdW-DF2, 0.15 eV (40%) in RPBE. An apparent activation energy of sticking is only a rough measure of the saddle's energy from the gas. No precursor was checked. RPBE has no dispersion term, so can put a state that dispersion binds, as it does a large adsorbed molecule, far too high. The methods' agreement is therefore also counted without it."], "members": [{"member": "Cl", "note": "Its own record lists a doubt.", "r²SCAN+rVV10": -0.21, "HSE06-D3(BJ)": -0.35, "rev-vdW-DF2": -0.09, "RPBE": 0.57}, {"member": "NEt₂", "note": "Its own record lists a doubt.", "r²SCAN+rVV10": -0.94, "HSE06-D3(BJ)": -1.05, "rev-vdW-DF2": -0.65, "RPBE": 1.03}], "agreement": {"margin": 0.03, "all methods but RPBE": {"on_each_member's_sign": {"agree": 2, "disagree": 0}, "on_each_pair's_order": {"agree": 1, "disagree": 0}}, "all methods": {"on_each_member's_sign": {"agree": 0, "disagree": 2}, "on_each_pair's_order": {"agree": 0, "disagree": 1}}, "HSE06-D3(BJ) against r²SCAN+rVV10": {"on_each_member's_sign": {"agree": 2, "disagree": 0}, "on_each_pair's_order": {"agree": 1, "disagree": 0}, "mean_difference": -0.125, "mean_absolute_difference_as_percent_of_the_mean_size": 21.7, "mean_absolute_difference_in_changes_between_members_as_percent_of_their_mean_size": 4.1}, "rev-vdW-DF2 against r²SCAN+rVV10": {"on_each_member's_sign": {"agree": 2, "disagree": 0}, "on_each_pair's_order": {"agree": 1, "disagree": 0}, "mean_difference": 0.205, "mean_absolute_difference_as_percent_of_the_mean_size": 35.7, "mean_absolute_difference_in_changes_between_members_as_percent_of_their_mean_size": 23.3}, "RPBE against r²SCAN+rVV10": {"on_each_member's_sign": {"agree": 0, "disagree": 2}, "on_each_pair's_order": {"agree": 0, "disagree": 1}, "mean_difference": 1.38, "mean_absolute_difference_as_percent_of_the_mean_size": 239.1, "mean_absolute_difference_in_changes_between_members_as_percent_of_their_mean_size": 163.0}}}, {"quantity": "the adsorption energy, in eV"}, {"quantity": "the reaction energy, in eV", "methods_and_checks": ["Plane-wave PAW DFT on slabs in the DFT code, with no zero-point terms. A learned potential proposed the structures, r²SCAN+rVV10 converged them, and any other method is a single point on those. This sort of step missed our check against measurements. Against 2 measured activation energies of water's and methanol's sticking on Si(001), with zero-point terms added, r²SCAN+rVV10 was off by 0.45 eV on average (123% of their mean size), and too low in each. On the same structures the error was 0.27 eV (74%) in HSE06-D3(BJ), 0.33 eV (92%) in rev-vdW-DF2, 0.15 eV (40%) in RPBE. An apparent activation energy of sticking is only a rough measure of the saddle's energy from the gas. No precursor was checked. RPBE has no dispersion term, so can put a state that dispersion binds, as it does a large adsorbed molecule, far too high. The methods' agreement is therefore also counted without it."], "members": [{"member": "Cl", "note": "Its own record lists a doubt.", "r²SCAN+rVV10": -1.56, "HSE06-D3(BJ)": -1.72, "rev-vdW-DF2": -1.27, "RPBE": -0.66}, {"member": "NEt₂", "note": "Its own record lists a doubt.", "r²SCAN+rVV10": -1.54, "HSE06-D3(BJ)": -1.72, "rev-vdW-DF2": -1.12, "RPBE": 0.46}], "agreement": {"margin": 0.03, "all methods but RPBE": {"on_each_member's_sign": {"agree": 2, "disagree": 0}, "on_each_pair's_order": {"agree": 0, "disagree": 0, "too_close_to_tell": 1}}, "all methods": {"on_each_member's_sign": {"agree": 1, "disagree": 1}, "on_each_pair's_order": {"agree": 0, "disagree": 0, "too_close_to_tell": 1}}, "HSE06-D3(BJ) against r²SCAN+rVV10": {"on_each_member's_sign": {"agree": 2, "disagree": 0}, "on_each_pair's_order": {"agree": 0, "disagree": 0, "too_close_to_tell": 1}, "mean_difference": -0.17, "mean_absolute_difference_as_percent_of_the_mean_size": 11.0, "mean_absolute_difference_in_changes_between_members_as_percent_of_their_mean_size": null}, "rev-vdW-DF2 against r²SCAN+rVV10": {"on_each_member's_sign": {"agree": 2, "disagree": 0}, "on_each_pair's_order": {"agree": 0, "disagree": 0, "too_close_to_tell": 1}, "mean_difference": 0.355, "mean_absolute_difference_as_percent_of_the_mean_size": 22.9, "mean_absolute_difference_in_changes_between_members_as_percent_of_their_mean_size": null}, "RPBE against r²SCAN+rVV10": {"on_each_member's_sign": {"agree": 1, "disagree": 1}, "on_each_pair's_order": {"agree": 0, "disagree": 0, "too_close_to_tell": 1}, "mean_difference": 1.45, "mean_absolute_difference_as_percent_of_the_mean_size": 93.5, "mean_absolute_difference_in_changes_between_members_as_percent_of_their_mean_size": null}}}]}